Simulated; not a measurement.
{"title": "Selective deposition: binding and first reactions of MoF₆ [molybdenum hexafluoride] on bare TiC(100)", "notation": "A star marks what is bound to the surface.", "series": [{"series": "Selective deposition: MoF₆ [molybdenum hexafluoride] on each surface", "what_changes": "the surface"}, {"series": "Selective deposition: each precursor on bare TiC(100)", "what_changes": "the precursor"}], "method": {"slab": "The slab was cut from the bulk crystal, with 4 atomic layers. The lowest 2 are held at the bulk's places. For this record DFT relaxed all but the 52 held atoms of the slab's 104 (Ti₅₂C₅₂), in a periodic cell of 11.02 by 11.02 Å at 90° (1.21 nm²) that is 25 Å high.", "dft": "Plane-wave PAW DFT, with a cutoff of 570 eV (around which the plane waves fade out), a 3×3 mesh of k-points centred on Γ, Gaussian smearing of 0.2 eV and a dipole correction. Each gas is one molecule in a box, at the same cutoff. Structures were converged on r²SCAN+rVV10's own forces, to 0.03 eV/Å unless a doubt says otherwise, by our optimiser, in which a learned potential only chooses the next point. Each energy is then a single point with a search for lower electronic states, magnetic ones included. The values in optB88-vdW, rev-vdW-DF2 and RPBE are such single points on r²SCAN+rVV10's structures, and not those methods' own minima or saddles. RPBE has no dispersion term, so can put a state that dispersion binds, as it does a large adsorbed molecule, far too high.", "search_for_poses": "Poses of the whole molecule were proposed by the learned potential PET-MAD-S 1.6.0 and another learned potential, from 240 starts and by brief heating. DFT relaxed 4 of the lowest. The bound state is the lowest that stayed whole, of those and of the reactions' own starts, and a lower one may exist.", "search_for_reactions": "The sorts of reaction were chosen by rule, from the molecule's groups and the face's sites. Each was searched with the potential PET-MAD (PET-MAD-S 1.6, learned from r²SCAN without spin), with D3(BJ) added, from many docked starts at a few sites of each kind and from the lowest poses, by climbing from half-made bonds and by driving them. DFT followed the likeliest paths of the likeliest sorts, going by their tops and by how firmly their products are held. A product is its own path's, and a lower one may lie at another site. A saddle has a negative curvature in DFT, and was followed down on both sides. No barrier was searched for between the gas, the bound state and a path's own start. A lower path, or another reaction altogether, may exist.", "warnings": "The optimiser's points go through the program's interface for dynamics, which can warn of a trajectory's energy whenever the search jumps to an unrelated structure. A real change of electronic state at a given structure shows against its single point, and is then listed as a doubt.", "states": "All of these are r²SCAN+rVV10's, unless a key names another method. An atom's number is its place in the cell, and a bonded neighbour is any atom within about 1.3 times the sum of the covalent radii, which at a saddle can be a mere contact. Energies count from the surface before the step, with any arriving gas far away. An imaginary wavenumber is from DFT's curvature along a direction that the optimiser's model gave, so its size is a lower limit. Where a molecule has no bound empty level, its LUMO is a state of its box. A d band's centre is taken from 10 eV below the Fermi level to 5 eV above. The dipole is the whole cell's, and is positive where its positive end is on top. Lists of vibrations hold the other atoms still, and so can give a smaller imaginary one. Positions are those of the molecule and the atoms that hold it, with the vacuum along +z."}, "known_errors": ["This method's transition states missed our check against measurements: r²SCAN+rVV10 put 18 of 19, mostly of small molecules on silicon and metals, lower against the gas than experiments do, and was off by 0.38 eV on average (76% of their mean size, or 3.7 decades in a rate at 250 °C), and rev-vdW-DF2 by 0.30 eV (59%). A second check judged r²SCAN+rVV10's mean errors by pass marks that we fixed beforehand. Its measurements are mostly of small molecules, and its desorptions mostly of weakly bound ones, near 200 K. The 55 free-energy barriers to desorption from metals were 22% off, mostly too high, which passes, but is no better than guessing one value for all (rev-vdW-DF2 was 30% off, mostly too low, and misses). Without Au and Ag r²SCAN+rVV10's error is 32%, which would miss. The 31 on bare oxides and graphite were 18% off, which passes (rev-vdW-DF2 was 29% off, and misses). The 20 prefactors of desorption were 1.5 decades off, mostly too high, which only just passes, but is no better than guessing one value for all. The 16 free-energy barriers to a first reaction on metals were 26% off, mostly too low, which misses (rev-vdW-DF2 was 26% off, mostly too low, and misses). The 14 free-energy barriers to a layer's decomposition on metals were 51% off, mostly too high, which misses, and is no better than guessing one value for all (rev-vdW-DF2 was 50% off, and misses). The worst was four times too high, in a perfect layer that left its fragments no free site, and 3 more layers gave no value. The 10 chances that a precursor reacts at a collision were 4.2 decades off, too high in 8, which misses, and is no better than guessing one value for all (rev-vdW-DF2 was 4.0 decades off, too high in 8, and misses). About half of those references are our estimates from the dose that saturates a face, whereas the calculation is for its best site. The 12 chances that H₂ or CH₄ reacts at a collision with a metal were 1.6 decades off, too high in 12, which passes (rev-vdW-DF2 was 1.0 decades off, too high in 10, and passes). The 43 full layers' densities were 27% off, which misses. On metals the outcome was right for 42 of 43 molecules that react on heating, and 18 of 27 that leave whole, which misses. Another 5 of its slowest cases hadn't ended. No rate was checked for a precursor of Mo, Ru or Hf, on a native oxide, or for any precursor on a layer.", "In r²SCAN+rVV10, 39 bound states moved by 0.02 eV on average (1% of the binding), and by 0.2 eV at most. The tops of 34 fastest reactions moved by 0.11 eV (11% of the barrier): four were lower by 0.1 to 0.5 eV, and three were higher, the worst by 0.8 and 1.2 eV. Once a slower reaction's top fell by 0.5 eV, which made it the fastest. Both searches share their potentials and their rules for sites, so they can miss the same path.", "Outside the rates, energies are electronic ones, extrapolated to no smearing, with no zero-point, thermal or entropy terms and no spin–orbit coupling. They hold for this slab and coverage, and the slab's size wasn't varied for this case.", "The face is one ideal slab, without steps, defects or impurities other than any that its description names, and it carries one such molecule in each cell.", "These are calculated steps on ideal slabs, and no forecast of whether or where a film grows, even where the methods agree. A rule that we built on such steps called 22 of 50 published cases of selective deposition rightly (44%), where always saying “no selectivity” gets 25."], "doubts": ["Some of these results are doubtful; see the notes after them."], "binding": {"value": {"quantity": "adsorption energy, which is negative where it binds. With its sign turned it's the barrier to desorption, if none lies in the way of adsorption", "eV": {"r²SCAN+rVV10": -2.95, "optB88-vdW": -2.64, "rev-vdW-DF2": -2.42, "RPBE": -0.84}, "agreement": "The slab's 3 methods with dispersion agree on the sign, and span 0.53 eV, or 18% of r²SCAN+rVV10's value. RPBE, without dispersion, has the same sign as r²SCAN+rVV10."}, "relaxed_poses_above_the_lowest_in_r²SCAN+rVV10_eV": "0.00 (it reacted), 0.79, 0.79, 1.61 (it reacted). These are the relaxations' own energies, before any search for a lower magnetic state.", "held_by": "1 bond between its Mo and the face's C and 4 bonds between its F and the face's Ti", "shortest_distances_Å": {"its Mo to the face's C": 2.01, "its F to the face's Ti": 2.01}, "its_most_stretched_bond": "Mo–F, by 12%", "states": {"the surface alone": {"bonded_neighbours_Å": {"Ti79": "C66 2.08, C92 2.16, C102 2.16, C104 2.16, C101 2.16", "C92": "Ti79 2.16, Ti84 2.16, Ti80 2.16, Ti83 2.16, Ti58 2.20"}, "bader_charges_e": {"Ti79": 1.78, "C92": -1.74}, "work_function_eV": 4.5, "d_band_centres_from_the_fermi_level_eV": {"Ti79": 1.31}, "dipole_e_Å": -0.26}, "the free molecule": {"bonded_neighbours_Å": {"Mo105": "F110 1.83, F111 1.83, F107 1.83, F109 1.83, F108 1.83, F106 1.83", "F109": "Mo105 1.83"}, "bader_charges_e": {"Mo105": 3.25, "F109": -0.54}, "homo_lumo_gap_eV": {"r²SCAN+rVV10": 4.87}}, "the bound molecule": {"bonded_neighbours_Å": {"Ti79": "F109 2.01, C101 2.08, C104 2.19, C102 2.20, C66 2.21, C92 2.30", "C92": "Mo105 2.01, Ti83 2.21, Ti84 2.21, Ti80 2.30, Ti79 2.30, Ti58 2.33", "Mo105": "F111 1.87, F106 1.87, F110 1.99, F107 1.99, F108 2.05, F109 2.06, C92 2.01", "F109": "Ti79 2.01, Mo105 2.06"}, "bader_charges_e": {"Ti79": 1.88, "C92": -1.65, "Mo105": 2.7, "F109": -0.69, "sum over the atoms from the gas": -1.15}, "work_function_eV": 5.92, "dipole_e_Å": -1.19}}, "vibrations": {"method": "r²SCAN+rVV10, harmonic, with imaginary wavenumbers written as negative", "moving_atoms": "CF6Mo", "zero_point_energy_less_the_reactants_eV": 0.04, "wavenumbers_per_cm": [644, 632, 630, 558, 553, 502, 451, 448, 433, 413, 403, 380, 378, 331, 291, 257, 239, 232, 185, 134, 116, 108, 102, 79]}, "positions_Å": "Ti58 0.42 8.90 10.34; C66 -1.68 8.48 10.34; Ti79 -1.77 8.45 12.54; Ti80 -0.01 11.09 12.54; Ti83 0.86 6.68 12.49; Ti84 2.64 9.35 12.49; C92 0.49 8.86 12.67; C101 -3.82 8.05 12.49; C102 -2.15 10.62 12.47; C104 -1.33 6.31 12.43; Mo105 0.64 8.75 14.67; F106 0.03 9.16 16.40; F107 0.32 6.79 14.48; F108 0.04 10.71 14.51; F109 -1.40 8.55 14.51; F110 2.33 9.80 14.49; F111 2.01 7.84 15.55"}, "reactions": [{"sort": "scission of its Mo–F bond", "equation": "MoF₆ → MoF₄* + F* + F*, in which further bonds part too", "reacting_bonds": {"where_the_path's_search_began": "with only the ligand brought to a Ti atom bonded to five C and eight Ti", "bonds_to_break": ["Mo105–F108"], "pairs_that_the_search_drew_together": ["F108–Ti86"]}, "outcome": "One saddle was found on the path. The product has a lower form, which a learned potential found and DFT relaxed, and the way to it wasn't calculated. The reaction energy is that form's.", "doubts": ["Some of these results are doubtful; see the notes after them."], "values": [{"quantity": "energy of the highest saddle, from the reactants apart", "eV": {"r²SCAN+rVV10": -3.7, "optB88-vdW": -3.26, "rev-vdW-DF2": -2.93, "RPBE": -1.35}, "agreement": "The slab's 3 methods with dispersion agree on the sign, and span 0.77 eV, or 21% of r²SCAN+rVV10's value. RPBE, without dispersion, has the same sign as r²SCAN+rVV10."}, {"quantity": "largest rise to a saddle on the path itself, between the two states that give it in r²SCAN+rVV10", "definition": "The energy of the saddle less that of the path's start. It isn't that of the equation as written, since other bonds have changed too (in the path's start, Ti61–F111, Ti82–F111, Ti83–F111, Ti86–F111, Ti87–F111 and C95–Mo105 formed, and Mo105–F111 parted).", "eV": {"r²SCAN+rVV10": 0.04, "optB88-vdW": 0.01, "rev-vdW-DF2": 0.01, "RPBE": -0.06}, "agreement": "The slab's 3 methods with dispersion span 0.03 eV, or 75% of r²SCAN+rVV10's value. RPBE, without dispersion, has the opposite sign to r²SCAN+rVV10."}, {"quantity": "reaction energy with all the products on the surface, from the reactants apart", "eV": {"r²SCAN+rVV10": -3.99, "optB88-vdW": -3.7, "rev-vdW-DF2": -3.37, "RPBE": -2.21}, "agreement": "The slab's 3 methods with dispersion agree on the sign, and span 0.62 eV, or 16% of r²SCAN+rVV10's value. RPBE, without dispersion, has the same sign as r²SCAN+rVV10."}], "notes": ["Where two minima follow each other on the path, the saddle between them wasn't located. They can differ in conformation or in bonding.", "In the potential, 2 of the 39 paths that were found reached the product with no saddle."], "states": [{"state": "the path's start", "is": "a minimum", "energy_eV": -3.73, "lengths_Å": {"Mo105–F108": 2.08, "F108–Ti86": 2.02}, "bonded_neighbours_Å": {"Ti86": "C93 2.00, C99 2.17, C73 2.18, C94 2.24, F108 2.02, F111 2.23", "Mo105": "C95 1.85, F109 1.85, F110 2.06, F107 2.06, F108 2.08, F106 2.08, F111 2.51", "F108": "Ti86 2.02, Mo105 2.08"}, "bader_charges_e": {"Ti86": 1.9, "Mo105": 2.29, "F108": -0.72, "sum over the atoms from the gas": -1.96}, "work_function_eV": 5.49, "dipole_e_Å": -0.93, "other_bonds_since_the_reactants": "Ti61–F111, Ti82–F107, Ti82–F111, Ti83–F110, Ti83–F111, Ti86–F111, Ti87–F106, Ti87–F111 and 2 more formed, and Ti61–C95, Ti86–C95, Ti87–C95 and Mo105–F111 parted"}, {"state": "the saddle", "is": "a saddle", "energy_eV": -3.7, "lengths_Å": {"Mo105–F108": 2.11, "F108–Ti86": 2.0}, "imaginary_wavenumber_per_cm": 103, "bonded_neighbours_Å": {"Ti86": "F108 2.00, F111 2.23, C93 2.00, C99 2.18, C73 2.19, C94 2.24", "Mo105": "C95 1.84, F109 1.86, F107 1.98, F110 2.09, F106 2.09, F108 2.11", "F108": "Ti86 2.00, Mo105 2.11"}, "bader_charges_e": {"Ti86": 1.9, "Mo105": 2.32, "F108": -0.72, "sum over the atoms from the gas": -1.93}, "work_function_eV": 5.51, "dipole_e_Å": -0.94, "other_bonds_since_the_reactants": "Ti61–F111, Ti82–F107, Ti82–F111, Ti83–F110, Ti83–F111, Ti86–F111, Ti87–F106, Ti87–F111 and 2 more formed, and Ti61–C95, Ti86–C95, Ti87–C95 and Mo105–F111 parted"}, {"state": "intermediate 1", "is": "a minimum", "energy_eV": -3.89, "lengths_Å": {"Mo105–F108": 2.19, "F108–Ti86": 1.99}, "bonded_neighbours_Å": {"Ti86": "F108 1.99, F111 2.25, C93 2.02, C99 2.18, C73 2.20, C94 2.24", "Mo105": "C95 1.84, F109 1.86, F107 1.87, F106 2.09, F110 2.11, F108 2.19", "F108": "Ti86 1.99, Mo105 2.19"}, "bader_charges_e": {"Ti86": 1.91, "Mo105": 2.37, "F108": -0.74, "sum over the atoms from the gas": -1.83}, "work_function_eV": 5.57, "dipole_e_Å": -0.98, "other_bonds_since_the_reactants": "Ti61–F111, Ti82–F111, Ti83–F110, Ti83–F111, Ti86–F111, Ti87–F106, Ti87–F111, C95–C104 and 1 more formed, and Ti61–C95, Ti86–C95, Ti87–C95 and Mo105–F111 parted"}, {"state": "the path's end", "is": "a minimum", "energy_eV": -3.82, "lengths_Å": {"Mo105–F108": 3.38, "F108–Ti86": 1.79}, "bonded_neighbours_Å": {"Ti86": "F108 1.79, F111 2.23, C93 2.02, C99 2.20, C94 2.24, C73 2.35", "Mo105": "C95 1.83, F107 1.85, F109 1.86, F110 1.97, F106 2.05", "F108": "Ti86 1.79"}, "bader_charges_e": {"Ti86": 1.97, "Mo105": 2.33, "F108": -0.66, "sum over the atoms from the gas": -1.82}, "work_function_eV": 5.33, "dipole_e_Å": -0.82, "other_bonds_since_the_reactants": "Ti61–F111, Ti82–F111, Ti83–F110, Ti83–F111, Ti86–F111, Ti87–F106, Ti87–F111, C95–C104 and 1 more formed, and Ti61–C95, Ti86–C95, Ti87–C95 and Mo105–F111 parted"}, {"state": "the settled product", "bonded_neighbours_Å": {"Ti86": "F108 1.80, F111 2.31, C93 2.03, C99 2.20, C94 2.24, C73 2.33", "Mo105": "C95 1.80, F109 1.86, F110 1.86, F106 2.00, F107 2.07", "F108": "Ti86 1.80"}, "bader_charges_e": {"Ti86": 1.96, "Mo105": 2.29, "F108": -0.67}, "work_function_eV": 5.26, "dipole_e_Å": -0.77}], "vibrations_at_its_top": {"method": "r²SCAN+rVV10, harmonic, with imaginary wavenumbers written as negative", "moving_atoms": "CF6MoTi", "zero_point_energy_less_the_reactants_eV": 0.03, "wavenumbers_per_cm": [1171, 673, 670, 523, 494, 442, 434, 399, 367, 361, 348, 331, 316, 303, 293, 286, 273, 258, 239, 225, 213, 181, 136, 128, 104, 81, -95]}, "positions_Å": {"the saddle": "Ti61 1.27 4.67 10.24; C73 1.69 2.55 10.35; Ti82 -1.04 4.03 12.54; Ti83 0.98 7.06 12.66; Ti86 1.73 2.41 12.53; Ti87 3.53 5.11 12.53; C93 2.12 0.44 12.51; C94 -0.48 2.06 12.46; C95 -0.57 5.85 13.64; C99 3.84 2.95 12.49; Mo105 0.61 5.08 14.81; F106 2.66 5.15 14.36; F107 -0.86 3.78 15.03; F108 1.37 3.16 14.35; F109 0.06 5.66 16.49; F110 1.26 7.07 14.74; F111 1.36 4.59 12.32", "the settled product": "Ti61 1.26 4.65 10.24; C73 1.69 2.56 10.34; Ti82 -0.99 4.07 12.56; Ti83 0.89 6.96 12.58; Ti86 1.74 2.40 12.67; Ti87 3.51 5.10 12.41; C93 2.13 0.42 12.52; C94 -0.47 2.08 12.49; C95 -1.15 6.68 13.75; C99 3.86 2.97 12.48; Mo105 -0.43 6.28 15.36; F106 1.39 6.24 14.54; F107 -0.49 4.39 14.50; F108 1.74 2.85 14.41; F109 -1.85 5.70 16.40; F110 -0.02 7.89 16.20; F111 1.31 4.66 12.45"}, "notes_on_the_results": {"doubts": ["Mo105–F108 parted between intermediate 1 and the path's end, where no saddle was located, so the saddles given are those of other parts of the step.", "By the path's start, Ti61–F111, Ti82–F111, Ti83–F111, Ti86–F111, Ti87–F111 and C95–Mo105 formed, and Mo105–F111 parted too. The energies include that.", "Another proposed path, which might be lower, came to nothing in DFT. The path has a hump, at which no saddle was found.", "At the saddle none of the step's own bonds is clearly forming or breaking: each is either well beyond a bond's length or little changed by the unstable mode, in which F107 moves most. So it's either a very loose saddle or that of another motion on the way, such as a group's turning. Values that rest on it are this path's, and a better path may lie lower."]}}], "rates": {"about": "Rates are by transition-state theory, from each named method's energies on r²SCAN+rVV10's structures, with a value for each temperature. The spread is the range of the methods' logarithms. rev-vdW-DF2 and optB88-vdW are close kin, so their agreement shows little. Gases are ideal, with their translation, rigid rotation, symmetry number and spin. Calculated vibrations are r²SCAN+rVV10's harmonic ones, of the whole molecule and of the surface's light atoms that it engages. A small imaginary one counts as real, and any under 50 cm⁻¹ is raised to that. Every site is taken to cover 0.2 nm², to match the calculated one, to ignore its neighbours and to trap each molecule that strikes it while it's empty. Desorption follows from that by detailed balance. “At once” marks a constant over kT/h, about 10¹³ s⁻¹, where this theory fails and no spread is given. A reaction's rate is how fast an unreacted site is converted for good, if that were its only reaction. A product can fall back until its by-product leaves, or until a further step uses it up, which is assumed to take a second. Only the time that a site spends unreacted is counted, so a rate can exceed that step's. The rate includes the wait for a molecule, so it can't exceed the collisions, and methods that all reach that limit may still differ on the barrier. Tunnelling, other conformers and a weakly bound molecule's free gliding are left out, so the spread isn't the whole error. These are single steps on an ideal face, and not rates of growth.", "celsius": [150, 250, 350, 450], "gas_pressure_Pa": 10, "log10_collisions_with_a_site_per_second": [4.2, 4.2, 4.2, 4.1], "the_whole_molecule": {"vibrations": "calculated", "entropy_of_adsorption_J_per_mol_K_at_250_C_and_1_bar": -198, "desorption": {"log10_prefactor_per_second_at_250_C": 18.3, "arrhenius_activation_energy_eV_at_250_C": {"r²SCAN+rVV10": 2.86, "rev-vdW-DF2": 2.32, "optB88-vdW": 2.54}, "log10_rate_constant_per_second": {"r²SCAN+rVV10": [-15.7, -9.2, -4.8, -1.6], "rev-vdW-DF2": [-9.4, -4.1, -0.5, 2.1], "optB88-vdW": [-12.0, -6.2, -2.2, 0.6], "spread": [6.3, 5.1, 4.3, 3.7]}}, "log10_share_of_sites_taken_if_it_did_not_react": {"r²SCAN+rVV10": [0.0, 0.0, 0.0, 0.0], "rev-vdW-DF2": [0.0, 0.0, 0.0, 0.0], "optB88-vdW": [0.0, 0.0, 0.0, 0.0], "spread": [0.0, 0.0, 0.0, 0.0]}}, "reactions": [{"equation": "MoF₆ → MoF₄* + F* + F*, in which further bonds part too", "vibrations": "calculated", "over_its_transition_state_from_the_bound_molecule": {"log10_rate_constant_per_second": {"r²SCAN+rVV10": ["at once", "at once", "at once", "at once"], "rev-vdW-DF2": ["at once", "at once", "at once", "at once"], "optB88-vdW": ["at once", "at once", "at once", "at once"]}}, "log10_reverse_rate_constant_per_second": {"r²SCAN+rVV10": [7.5, 8.2, 8.7, 9.0], "rev-vdW-DF2": [5.8, 6.8, 7.5, 8.0], "optB88-vdW": [5.8, 6.8, 7.5, 8.0], "spread": [1.7, 1.4, 1.2, 1.0]}, "log10_chance_that_a_colliding_molecule_reacts_before_it_leaves": {"r²SCAN+rVV10": [0.0, 0.0, 0.0, 0.0], "rev-vdW-DF2": [0.0, 0.0, 0.0, 0.0], "optB88-vdW": [0.0, 0.0, 0.0, 0.0], "spread": [0.0, 0.0, 0.0, 0.0]}}]}, "notes_on_the_results": {"doubts": ["One of its paths starts from a minimum at about -3.7 eV in r²SCAN+rVV10, which lies below the bound molecule but wasn't counted as whole. A molecule that settles there is held more firmly, and may face higher barriers, than is given."]}, "run_times": ["placing of the adsorbate's starts, by geometry alone: 2 s on 4 vCPUs (AMD EPYC).", "relaxations with a learned potential, and not DFT, 2 runs (111 atoms): 1 to 25 s each on one shared H100.", "anneals by molecular dynamics, and relaxations with a learned potential, and not DFT, 2 runs (111 atoms): 14 to 47 s each on one shared H100.", "search for poses with the learned potential PET-MAD-S 1.6.0 and D3 (111 atoms): 1,178 s on 16 vCPUs (AMD EPYC).", "r²SCAN+rVV10 relaxation, with the learned potential PET-MAD choosing the steps, 6 runs (104 to 111 atoms): 187 to 648 s each on 16 vCPUs (AMD EPYC, Intel Xeon).", "r²SCAN+rVV10 single point, with a search for lower electronic states, 7 runs (104 to 111 atoms): 884 to 1,972 s each on 16 vCPUs (AMD EPYC, Intel Xeon).", "r²SCAN+rVV10 relaxation of a molecule in the DFT code, with the learned potential PET-MAD choosing the steps (7 atoms): 32 s on 8 vCPUs (AMD EPYC).", "r²SCAN+rVV10 single point of a molecule in the DFT code, with a search for lower electronic states (7 atoms): 32 s on 8 vCPUs (AMD EPYC).", "search for the step's paths with the learned potential PET-MAD and D3(BJ) (111 atoms): 3,466 s on 16 vCPUs (AMD EPYC).", "r²SCAN+rVV10 search for saddles and their ends in the DFT code, with the learned potential PET-MAD choosing the steps (111 atoms): 8,956 s on 32 vCPUs (AMD EPYC).", "rev-vdW-DF2 single point, with a search for lower electronic states, 3 runs (104 to 111 atoms): 446 to 1,110 s each on 16 vCPUs (AMD EPYC, Intel Xeon).", "optB88-vdW single point, with a search for lower electronic states, 3 runs (104 to 111 atoms): 539 to 859 s each on 16 vCPUs (AMD EPYC, Intel Xeon).", "RPBE single point, with a search for lower electronic states, 3 runs (104 to 111 atoms): 623 to 942 s each on 16 vCPUs (AMD EPYC, Intel Xeon).", "rev-vdW-DF2 single point of a molecule in the DFT code, with a search for lower electronic states (7 atoms): 16 s on 8 vCPUs (AMD EPYC).", "optB88-vdW single point of a molecule in the DFT code, with a search for lower electronic states (7 atoms): 19 s on 8 vCPUs (AMD EPYC).", "RPBE single point of a molecule in the DFT code, with a search for lower electronic states (7 atoms): 15 s on 8 vCPUs (AMD EPYC).", "rev-vdW-DF2 single points on 4 structures in the DFT code, with a search for lower electronic states (111 atoms): 5,638 s on 16 vCPUs (Intel Xeon).", "optB88-vdW single points on 4 structures in the DFT code, with a search for lower electronic states (111 atoms): 6,977 s on 16 vCPUs (Intel Xeon).", "RPBE single points on 4 structures in the DFT code, with a search for lower electronic states (111 atoms): 5,204 s on 16 vCPUs (Intel Xeon).", "r²SCAN+rVV10 force constants by finite differences in the DFT code, 6 runs (104 to 111 atoms): 390 to 3,461 s each on 16 vCPUs (AMD EPYC, Intel Xeon).", "r²SCAN+rVV10 force constants by finite differences in the DFT code (7 atoms): 161 s on 8 vCPUs (AMD EPYC)."]}